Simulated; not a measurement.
{"material": "amorphous P₀.₅Ti₀.₅O₁.₉₃N₀.₂₁ on GaN", "family": "amorphous insulators on GaN and silicon carbide", "design": {"channel": "GaN", "host": "Ti", "guest": "P", "share": 0.5, "nitrogen": 0.1}, "what": "one periodic stack of amorphous P₀.₅Ti₀.₅O₁.₉₃N₀.₂₁ and GaN(0001), with two interfaces", "formula": "Ga120Ti18H18N128O78P18", "method": "Quenched from the melt with the learned potential PET-MAD, and partly relaxed in r²SCAN with the channel's inner planes held. The barriers use this stack's line-up, HSE06 edges for the channel, and dielectric-dependent PBE0 edges for the vibrating glass. The channel is two mirrored halves, whose backs are capped with hydrogen and face each other across a gap.", "check_against_measurements": {"summary": "Barriers for holes were compared with 18 photoemission values from three groups, mostly of simple oxides on GaN. A change of insulator within one group's values was 0.63 eV off, against 1.03 eV for predicting no change, but among the metal oxides alone it was hardly better than predicting no change. Barriers for electrons failed the same check (1.6 eV off, no better than no change), and oxynitrides, the interface's own dipole and the other properties are unchecked.", "properties": {"barrier for holes": {"bar": "missed, with an error in a change of 0.63 eV, where 0.5 was allowed and predicting no change gives 1.03", "least_change_taken_as_resolved": "0.65 eV"}}, "failed": {"barrier for electrons": "an error in a change of 1.63 eV, against a bar of 0.50 and 1.60 for predicting no change"}}, "known_limit": "Against 12 measured cases on GaN and SiC, ten of this method's conduction edges were within about 0.8 eV, as often high as low. MgO's was about 3 eV too low, and that of an oxide of Al and Ti 1.5 eV too high. So a change in the barrier for electrons between insulators was no better than predicting none.", "caveats": ["By our own rule, a cell is partly crystallised if its cations' strongest Bragg peak is over half a perfect crystal's. Glassy ones have 0.15 to 0.4 of it, and some lie between.", "The hybrid's gaps of these glasses can miss those of real films by about 2 eV either way. Silica's is 9.9 eV against a measured 8.9 (Afanas'ev and Stesmans, 2000), and MgO's barriers on GaN are 2.3 eV for holes and 0.1 for electrons, against a measured 1.2 and 2.8 (Supardan and colleagues, 2019)."], "against_photoemission": "This very pair wasn't compared. In the check's TiO₂ on GaN, the insulator's conduction edge over the channel's valence edge is 0.53 eV above one group's measured value, and the barrier for holes is 0.34 eV above one group's measured value. Nitrogen moves the valence edge, and this design may miss by another amount.", "quench_ps": 14.4, "partly_crystallised": false, "strongest_bragg_peak_of_the_cations": 0.206, "barriers_ev": {"electrons": 1.667, "holes": 0.721}, "r2scan_gap_at_one_k_point_ev": 1.444, "largest_force_left_ev_angstrom": 0.062, "structure_from_learned_potential": {"lattice_angstrom": [[9.567, 5.524, 0.0], [-9.567, 5.524, 0.0], [0.0, 0.0, 47.35]], "sites_fractional": [["Ga", 0.9981, 0.5024, 0.5895], ["Ga", 0.166, 0.8382, 0.5934], ["Ga", 0.9954, 0.9999, 0.5921], ["Ga", 0.1647, 0.3422, 0.5935], ["Ga", 0.336, 0.6707, 0.5939], ["Ga", 0.3292, 0.1714, 0.5928], ["Ga", 0.5001, 0.5029, 0.5929], ["Ga", 0.6628, 0.8335, 0.5929], ["Ga", 0.4999, 0.0079, 0.592], ["Ga", 0.6704, 0.3376, 0.5909], ["Ga", 0.8336, 0.6671, 0.5888], ["Ga", 0.8318, 0.1671, 0.5925], ["N", 0.1696, 0.6715, 0.5802], ["N", 0.3312, 0.0054, 0.5795], ["N", 0.1609, 0.1717, 0.58], ["N", 0.3337, 0.504, 0.5793], ["N", 0.4982, 0.8386, 0.5798], ["N", 0.5008, 0.3357, 0.5796], ["N", 0.6644, 0.6676, 0.5781], ["N", 0.8283, 0.9998, 0.5788], ["N", 0.6684, 0.1705, 0.5785], ["N", 0.8337, 0.5014, 0.5761], ["N", 0.0023, 0.8365, 0.578], ["N", 0.9968, 0.3343, 0.5786], ["Ga", 0.1681, 0.6682, 0.5381], ["Ga", 0.3329, 0.0008, 0.538], ["Ga", 0.1656, 0.1674, 0.5382], ["Ga", 0.3334, 0.5005, 0.538], ["Ga", 0.4999, 0.8339, 0.5381], ["Ga", 0.5002, 0.3339, 0.538], ["Ga", 0.6658, 0.6667, 0.5373], ["Ga", 0.8324, 0.9996, 0.5378], ["Ga", 0.6674, 0.1672, 0.5375], ["Ga", 0.8331, 0.4999, 0.5361], ["Ga", 0.0011, 0.8342, 0.5373], ["Ga", 0.9996, 0.3327, 0.5375], ["N", 0.0, 0.5, 0.5242], ["N", 0.1667, 0.8333, 0.5242], ["N", 0.0, 0.0, 0.5242], ["N", 0.1667, 0.3333, 0.5242], ["N", 0.3333, 0.6667, 0.5242], ["N", 0.3333, 0.1667, 0.5242], ["N", 0.5, 0.5, 0.5242], ["N", 0.6667, 0.8333, 0.5242], ["N", 0.5, 0.0, 0.5242], ["N", 0.6667, 0.3333, 0.5242], ["N", 0.8333, 0.6667, 0.5242], ["N", 0.8333, 0.1667, 0.5242], ["Ga", 0.0, 0.5, 0.4829], ["Ga", 0.1667, 0.8333, 0.4829], ["Ga", 0.0, 0.0, 0.4829], ["Ga", 0.1667, 0.3333, 0.4829], ["Ga", 0.3333, 0.6667, 0.4829], ["Ga", 0.3333, 0.1667, 0.4829], ["Ga", 0.5, 0.5, 0.4829], ["Ga", 0.6667, 0.8333, 0.4829], ["Ga", 0.5, 0.0, 0.4829], ["Ga", 0.6667, 0.3333, 0.4829], ["Ga", 0.8333, 0.6667, 0.4829], ["Ga", 0.8333, 0.1667, 0.4829], ["N", 0.1667, 0.6667, 0.4693], ["N", 0.3333, 1.0, 0.4693], ["N", 0.1667, 0.1667, 0.4693], ["N", 0.3333, 0.5, 0.4693], ["N", 0.5, 0.8333, 0.4693], ["N", 0.5, 0.3333, 0.4693], ["N", 0.6667, 0.6667, 0.4693], ["N", 0.8333, 1.0, 0.4693], ["N", 0.6667, 0.1667, 0.4693], ["N", 0.8333, 0.5, 0.4693], ["N", 0.0, 0.8333, 0.4693], ["N", 1.0, 0.3333, 0.4693], ["Ga", 0.1667, 0.6667, 0.428], ["Ga", 0.3333, 1.0, 0.428], ["Ga", 0.1667, 0.1667, 0.428], ["Ga", 0.3333, 0.5, 0.428], ["Ga", 0.5, 0.8333, 0.428], ["Ga", 0.5, 0.3333, 0.428], ["Ga", 0.6667, 0.6667, 0.428], ["Ga", 0.8333, 1.0, 0.428], ["Ga", 0.6667, 0.1667, 0.428], ["Ga", 0.8333, 0.5, 0.428], ["Ga", 0.0, 0.8333, 0.428], ["Ga", 1.0, 0.3333, 0.428], ["N", 0.0, 0.5, 0.4145], ["N", 0.1667, 0.8333, 0.4145], ["N", 0.0, 0.0, 0.4145], ["N", 0.1667, 0.3333, 0.4145], ["N", 0.3333, 0.6667, 0.4145], ["N", 0.3333, 0.1667, 0.4145], ["N", 0.5, 0.5, 0.4145], ["N", 0.6667, 0.8333, 0.4145], ["N", 0.5, 0.0, 0.4145], ["N", 0.6667, 0.3333, 0.4145], ["N", 0.8333, 0.6667, 0.4145], ["N", 0.8333, 0.1667, 0.4145], ["Ga", 0.0, 0.5, 0.3732], ["Ga", 0.1667, 0.8333, 0.3732], ["Ga", 0.0, 0.0, 0.3732], ["Ga", 0.1667, 0.3333, 0.3732], ["Ga", 0.3333, 0.6667, 0.3732], ["Ga", 0.3333, 0.1667, 0.3732], ["Ga", 0.5, 0.5, 0.3732], ["Ga", 0.6667, 0.8333, 0.3732], ["Ga", 0.5, 0.0, 0.3732], ["Ga", 0.6667, 0.3333, 0.3732], ["Ga", 0.8333, 0.6667, 0.3732], ["Ga", 0.8333, 0.1667, 0.3732], ["N", 0.1667, 0.6667, 0.3596], ["N", 0.3333, 1.0, 0.3596], ["N", 0.1667, 0.1667, 0.3596], ["N", 0.3333, 0.5, 0.3596], ["N", 0.5, 0.8333, 0.3596], ["N", 0.5, 0.3333, 0.3596], ["N", 0.6667, 0.6667, 0.3596], ["N", 0.8333, 1.0, 0.3596], ["N", 0.6667, 0.1667, 0.3596], ["N", 0.8333, 0.5, 0.3596], ["N", 0.0, 0.8333, 0.3596], ["N", 1.0, 0.3333, 0.3596], ["H", 0.3333, 1.0, 0.3381], ["H", 0.1667, 0.1667, 0.3381], ["H", 0.3333, 0.5, 0.3381], ["H", 0.5, 0.8333, 0.3381], ["H", 0.6667, 0.6667, 0.3381], ["H", 0.6667, 0.1667, 0.3381], ["H", 0.8333, 0.5, 0.3381], ["H", 0.0, 0.8333, 0.3381], ["H", 1.0, 0.3333, 0.3381], ["Ga", 0.9953, 0.5006, 0.0024], ["Ga", 0.172, 0.8343, 0.9993], ["Ga", 0.0031, 0.0091, 0.9999], ["Ga", 0.1694, 0.339, 0.0001], ["Ga", 0.3294, 0.6624, 0.0011], ["Ga", 0.3353, 0.1704, 0.0019], ["Ga", 0.5085, 0.5029, 0.0011], ["Ga", 0.666, 0.8389, 0.9998], ["Ga", 0.5011, 0.9978, 0.0002], ["Ga", 0.6665, 0.3297, 0.0009], ["Ga", 0.8328, 0.6722, 0.0019], ["Ga", 0.8379, 0.1697, 0.9998], ["N", 0.1648, 0.6675, 0.0139], ["N", 0.3351, 0.0016, 0.0129], ["N", 0.1694, 0.1721, 0.0141], ["N", 0.3385, 0.4997, 0.0133], ["N", 0.4953, 0.8288, 0.0139], ["N", 0.5028, 0.3341, 0.0143], ["N", 0.6669, 0.6743, 0.0146], ["N", 0.835, 0.002, 0.0135], ["N", 0.6693, 0.1626, 0.0139], ["N", 0.8272, 0.5018, 0.0146], ["N", 0.0066, 0.8404, 0.0116], ["N", 0.0014, 0.3367, 0.0144], ["Ga", 0.1667, 0.6671, 0.0552], ["Ga", 0.3338, 0.0, 0.0547], ["Ga", 0.1669, 0.1676, 0.0551], ["Ga", 0.334, 0.4996, 0.0548], ["Ga", 0.4998, 0.8325, 0.0549], ["Ga", 0.5008, 0.3337, 0.0553], ["Ga", 0.6662, 0.668, 0.0553], ["Ga", 0.8333, 0.0001, 0.0547], ["Ga", 0.6674, 0.1658, 0.0549], ["Ga", 0.8319, 0.4999, 0.0555], ["Ga", 0.0015, 0.835, 0.0544], ["Ga", 0.0, 0.3332, 0.0552], ["N", 0.0, 0.5, 0.0684], ["N", 0.1667, 0.8333, 0.0684], ["N", 0.0, 0.0, 0.0684], ["N", 0.1667, 0.3333, 0.0684], ["N", 0.3333, 0.6667, 0.0684], ["N", 0.3333, 0.1667, 0.0684], ["N", 0.5, 0.5, 0.0684], ["N", 0.6667, 0.8333, 0.0684], ["N", 0.5, 0.0, 0.0684], ["N", 0.6667, 0.3333, 0.0684], ["N", 0.8333, 0.6667, 0.0684], ["N", 0.8333, 0.1667, 0.0684], ["Ga", 0.0, 0.5, 0.1097], ["Ga", 0.1667, 0.8333, 0.1097], ["Ga", 0.0, 0.0, 0.1097], ["Ga", 0.1667, 0.3333, 0.1097], ["Ga", 0.3333, 0.6667, 0.1097], ["Ga", 0.3333, 0.1667, 0.1097], ["Ga", 0.5, 0.5, 0.1097], ["Ga", 0.6667, 0.8333, 0.1097], ["Ga", 0.5, 0.0, 0.1097], ["Ga", 0.6667, 0.3333, 0.1097], ["Ga", 0.8333, 0.6667, 0.1097], ["Ga", 0.8333, 0.1667, 0.1097], ["N", 0.1667, 0.6667, 0.1232], ["N", 0.3333, 1.0, 0.1232], ["N", 0.1667, 0.1667, 0.1232], ["N", 0.3333, 0.5, 0.1232], ["N", 0.5, 0.8333, 0.1232], ["N", 0.5, 0.3333, 0.1232], ["N", 0.6667, 0.6667, 0.1232], ["N", 0.8333, 1.0, 0.1232], ["N", 0.6667, 0.1667, 0.1232], ["N", 0.8333, 0.5, 0.1232], ["N", 0.0, 0.8333, 0.1232], ["N", 1.0, 0.3333, 0.1232], ["Ga", 0.1667, 0.6667, 0.1646], ["Ga", 0.3333, 1.0, 0.1646], ["Ga", 0.1667, 0.1667, 0.1646], ["Ga", 0.3333, 0.5, 0.1646], ["Ga", 0.5, 0.8333, 0.1646], ["Ga", 0.5, 0.3333, 0.1646], ["Ga", 0.6667, 0.6667, 0.1646], ["Ga", 0.8333, 1.0, 0.1646], ["Ga", 0.6667, 0.1667, 0.1646], ["Ga", 0.8333, 0.5, 0.1646], ["Ga", 0.0, 0.8333, 0.1646], ["Ga", 1.0, 0.3333, 0.1646], ["N", 0.0, 0.5, 0.1781], ["N", 0.1667, 0.8333, 0.1781], ["N", 0.0, 0.0, 0.1781], ["N", 0.1667, 0.3333, 0.1781], ["N", 0.3333, 0.6667, 0.1781], ["N", 0.3333, 0.1667, 0.1781], ["N", 0.5, 0.5, 0.1781], ["N", 0.6667, 0.8333, 0.1781], ["N", 0.5, 0.0, 0.1781], ["N", 0.6667, 0.3333, 0.1781], ["N", 0.8333, 0.6667, 0.1781], ["N", 0.8333, 0.1667, 0.1781], ["Ga", 0.0, 0.5, 0.2194], ["Ga", 0.1667, 0.8333, 0.2194], ["Ga", 0.0, 0.0, 0.2194], ["Ga", 0.1667, 0.3333, 0.2194], ["Ga", 0.3333, 0.6667, 0.2194], ["Ga", 0.3333, 0.1667, 0.2194], ["Ga", 0.5, 0.5, 0.2194], ["Ga", 0.6667, 0.8333, 0.2194], ["Ga", 0.5, 0.0, 0.2194], ["Ga", 0.6667, 0.3333, 0.2194], ["Ga", 0.8333, 0.6667, 0.2194], ["Ga", 0.8333, 0.1667, 0.2194], ["N", 0.1667, 0.6667, 0.2329], ["N", 0.3333, 1.0, 0.2329], ["N", 0.1667, 0.1667, 0.2329], ["N", 0.3333, 0.5, 0.2329], ["N", 0.5, 0.8333, 0.2329], ["N", 0.5, 0.3333, 0.2329], ["N", 0.6667, 0.6667, 0.2329], ["N", 0.8333, 1.0, 0.2329], ["N", 0.6667, 0.1667, 0.2329], ["N", 0.8333, 0.5, 0.2329], ["N", 0.0, 0.8333, 0.2329], ["N", 1.0, 0.3333, 0.2329], ["H", 0.3333, 1.0, 0.2545], ["H", 0.1667, 0.1667, 0.2545], ["H", 0.3333, 0.5, 0.2545], ["H", 0.5, 0.8333, 0.2545], ["H", 0.6667, 0.6667, 0.2545], ["H", 0.6667, 0.1667, 0.2545], ["H", 0.8333, 0.5, 0.2545], ["H", 0.0, 0.8333, 0.2545], ["H", 1.0, 0.3333, 0.2545], ["O", 0.0625, 0.2946, 0.7683], ["O", 0.4969, 0.1391, 0.745], ["P", 0.4451, 0.5758, 0.7525], ["P", 0.1831, 0.8483, 0.6644], ["O", 0.6642, 0.8862, 0.9619], ["O", 0.5476, 0.727, 0.7418], ["O", 0.2779, 0.2387, 0.9154], ["O", 0.1035, 0.5107, 0.9239], ["O", 0.1504, 0.4049, 0.6299], ["P", 0.1537, 0.8432, 0.9314], ["O", 0.5837, 0.9565, 0.7284], ["O", 0.3964, 0.4238, 0.8274], ["O", 0.0091, 0.7226, 0.9262], ["O", 0.0457, 0.9887, 0.7308], ["O", 0.3429, 0.5931, 0.7741], ["Ti", 0.1361, 0.1847, 0.8858], ["O", 0.1333, 0.2622, 0.8145], ["O", 0.1443, 0.6952, 0.6702], ["Ti", 0.9459, 0.8959, 0.8477], ["O", 0.8792, 0.1897, 0.9606], ["Ti", 0.9485, 0.9423, 0.6974], ["N", 0.6687, 0.5448, 0.8177], ["P", 0.3542, 0.6571, 0.8049], ["O", 0.3221, 0.5016, 0.9213], ["O", 0.6583, 0.6755, 0.923], ["O", 0.2683, 0.5333, 0.6838], ["O", 0.7478, 0.5136, 0.7685], ["O", 0.3461, 0.6712, 0.6342], ["O", 0.0231, 0.8253, 0.8748], ["O", 0.505, 0.2531, 0.6706], ["O", 0.8022, 0.1945, 0.7563], ["O", 0.6795, 0.1284, 0.6838], ["O", 0.2741, 0.3073, 0.6859], ["Ti", 0.8183, 0.799, 0.6435], ["O", 0.8396, 0.5165, 0.6725], ["O", 0.923, 0.7886, 0.7645], ["O", 0.5358, 0.5366, 0.7703], ["Ti", 0.3747, 0.1503, 0.7736], ["Ti", 0.2064, 0.8739, 0.8083], ["O", 0.4876, 0.5264, 0.6828], ["P", 0.1853, 0.9087, 0.8741], ["O", 0.811, 0.7092, 0.9646], ["Ti", 0.8616, 0.1867, 0.6677], ["O", 0.4786, 0.4984, 0.6322], ["O", 0.1771, 0.9972, 0.9326], ["O", 0.719, 0.3747, 0.6294], ["P", 0.8394, 0.5158, 0.6405], ["N", 0.6445, 0.7887, 0.6325], ["P", 0.3408, 0.458, 0.6975], ["O", 0.3371, 0.9447, 0.6754], ["O", 0.4479, 0.1515, 0.9203], ["O", 0.2818, 0.6121, 0.9635], ["P", 0.0117, 0.1951, 0.9487], ["O", 0.7443, 0.3404, 0.7186], ["O", 0.7427, 0.509, 0.9315], ["P", 0.5691, 0.9178, 0.9423], ["P", 0.3206, 0.1513, 0.9326], ["P", 0.0337, 0.9427, 0.7624], ["N", 0.3484, 0.4707, 0.7304], ["P", 0.1214, 0.2007, 0.7817], ["O", 0.5498, 0.7891, 0.6894], ["Ti", 0.9276, 0.5136, 0.9301], ["O", 0.8125, 0.3428, 0.9134], ["O", 0.8179, 0.7811, 0.6805], ["N", 0.1452, 0.346, 0.9594], ["O", 0.5191, 0.0565, 0.6296], ["O", 0.4783, 0.9527, 0.9623], ["P", 0.2498, 0.387, 0.8318], ["Ti", 0.4089, 0.3333, 0.6567], ["Ti", 0.5108, 0.0937, 0.6648], ["N", 0.0003, 0.0427, 0.7815], ["O", 0.3638, 0.0455, 0.804], ["Ti", 0.5933, 0.633, 0.8371], ["O", 0.236, 0.8599, 0.9026], ["O", 0.9793, 0.3822, 0.6739], ["O", 0.0659, 0.9067, 0.8217], ["O", 0.2287, 0.0635, 0.8762], ["O", 0.9555, 0.9564, 0.6295], ["Ti", 0.4915, 0.6516, 0.9074], ["O", 0.2402, 0.5244, 0.823], ["N", 0.2686, 0.2385, 0.7713], ["O", 0.5008, 0.7056, 0.815], ["O", 0.9942, 0.0643, 0.8653], ["O", 0.7623, 0.7937, 0.8451], ["N", 0.4879, 0.8039, 0.9193], ["O", 0.0914, 0.8963, 0.6792], ["O", 0.5324, 0.3174, 0.7876], ["Ti", 0.9094, 0.465, 0.7051], ["O", 0.5588, 0.5093, 0.9631], ["Ti", 0.6477, 0.2202, 0.9296], ["O", 0.1984, 0.3451, 0.8626], ["P", 0.62, 0.8486, 0.7177], ["O", 0.9408, 0.0885, 0.6817], ["O", 0.1803, 0.9579, 0.7691], ["Ti", 0.6499, 0.1551, 0.7309], ["O", 0.9526, 0.4426, 0.774], ["O", 0.3169, 0.2102, 0.6302], ["O", 0.1844, 0.8692, 0.6321], ["O", 0.9804, 0.5235, 0.6291], ["O", 0.9807, 0.613, 0.7285], ["P", 0.949, 0.3272, 0.7563], ["P", 0.2115, 0.4955, 0.9416], ["O", 0.3415, 0.1942, 0.9633], ["Ti", 0.9431, 0.6191, 0.7661], ["O", 0.5082, 0.6126, 0.8716], ["P", 0.6933, 0.6003, 0.9456], ["O", 0.207, 0.8252, 0.9596], ["O", 0.8402, 0.1651, 0.6314], ["O", 0.9461, 0.4967, 0.9655], ["O", 0.7743, 0.9009, 0.7203], ["O", 0.647, 0.2693, 0.9642], ["O", 0.0234, 0.0751, 0.9623], ["O", 0.66, 0.0605, 0.9265], ["N", 0.8315, 0.6458, 0.6286], ["O", 0.0741, 0.7046, 0.792], ["P", 0.625, 0.4743, 0.7883], ["O", 0.9963, 0.3737, 0.726], ["Ti", 0.495, 0.6716, 0.6537], ["Ti", 0.1436, 0.522, 0.6543], ["O", 0.247, 0.8676, 0.8503], ["O", 0.0163, 0.1871, 0.9163], ["O", 0.3201, 0.7697, 0.8047]]}, "structure_after_r2scan": {"lattice_angstrom": [[9.567, 5.524, 0.0], [-9.567, 5.524, 0.0], [0.0, 0.0, 47.35]], "sites_fractional": [["Ga", 0.9978, 0.4988, 0.5898], ["Ga", 0.1659, 0.8343, 0.5935], ["Ga", 0.9954, 0.9964, 0.5923], ["Ga", 0.1646, 0.3386, 0.5935], ["Ga", 0.3358, 0.6667, 0.5944], ["Ga", 0.3291, 0.168, 0.5925], ["Ga", 0.5, 0.4991, 0.593], ["Ga", 0.6632, 0.8295, 0.5936], ["Ga", 0.4996, 0.004, 0.5925], ["Ga", 0.6699, 0.3345, 0.5909], ["Ga", 0.8336, 0.6629, 0.5892], ["Ga", 0.8315, 0.1638, 0.5928], ["N", 0.1693, 0.6677, 0.5802], ["N", 0.3312, 0.0019, 0.5795], ["N", 0.1609, 0.1685, 0.5799], ["N", 0.3338, 0.5009, 0.5792], ["N", 0.4984, 0.8351, 0.5801], ["N", 0.5007, 0.3327, 0.5794], ["N", 0.6649, 0.6643, 0.5781], ["N", 0.8281, 0.9968, 0.579], ["N", 0.6677, 0.1672, 0.5787], ["N", 0.8338, 0.498, 0.5761], ["N", 0.0023, 0.833, 0.5781], ["N", 0.9963, 0.3311, 0.5786], ["Ga", 0.1681, 0.6677, 0.5383], ["Ga", 0.333, 0.0004, 0.5381], ["Ga", 0.1655, 0.1672, 0.5383], ["Ga", 0.3334, 0.5003, 0.5382], ["Ga", 0.4999, 0.8334, 0.5385], ["Ga", 0.5002, 0.3337, 0.538], ["Ga", 0.6658, 0.6664, 0.5375], ["Ga", 0.8322, 0.9993, 0.538], ["Ga", 0.6673, 0.1667, 0.5377], ["Ga", 0.8332, 0.4997, 0.5362], ["Ga", 0.0011, 0.8338, 0.5375], ["Ga", 0.9994, 0.3323, 0.5376], ["N", 0.0, 0.5, 0.5242], ["N", 0.1667, 0.8333, 0.5242], ["N", 0.0, 0.0, 0.5242], ["N", 0.1667, 0.3333, 0.5242], ["N", 0.3333, 0.6667, 0.5242], ["N", 0.3333, 0.1667, 0.5242], ["N", 0.5, 0.5, 0.5242], ["N", 0.6667, 0.8333, 0.5242], ["N", 0.5, 0.0, 0.5242], ["N", 0.6667, 0.3333, 0.5242], ["N", 0.8333, 0.6667, 0.5242], ["N", 0.8333, 0.1667, 0.5242], ["Ga", 0.0, 0.5, 0.4829], ["Ga", 0.1667, 0.8333, 0.4829], ["Ga", 0.0, 0.0, 0.4829], ["Ga", 0.1667, 0.3333, 0.4829], ["Ga", 0.3333, 0.6667, 0.4829], ["Ga", 0.3333, 0.1667, 0.4829], ["Ga", 0.5, 0.5, 0.4829], ["Ga", 0.6667, 0.8333, 0.4829], ["Ga", 0.5, 0.0, 0.4829], ["Ga", 0.6667, 0.3333, 0.4829], ["Ga", 0.8333, 0.6667, 0.4829], ["Ga", 0.8333, 0.1667, 0.4829], ["N", 0.1667, 0.6667, 0.4693], ["N", 0.3333, 1.0, 0.4693], ["N", 0.1667, 0.1667, 0.4693], ["N", 0.3333, 0.5, 0.4693], ["N", 0.5, 0.8333, 0.4693], ["N", 0.5, 0.3333, 0.4693], ["N", 0.6667, 0.6667, 0.4693], ["N", 0.8333, 1.0, 0.4693], ["N", 0.6667, 0.1667, 0.4693], ["N", 0.8333, 0.5, 0.4693], ["N", 0.0, 0.8333, 0.4693], ["N", 1.0, 0.3333, 0.4693], ["Ga", 0.1667, 0.6667, 0.428], ["Ga", 0.3333, 1.0, 0.428], ["Ga", 0.1667, 0.1667, 0.428], ["Ga", 0.3333, 0.5, 0.428], ["Ga", 0.5, 0.8333, 0.428], ["Ga", 0.5, 0.3333, 0.428], ["Ga", 0.6667, 0.6667, 0.428], ["Ga", 0.8333, 1.0, 0.428], ["Ga", 0.6667, 0.1667, 0.428], ["Ga", 0.8333, 0.5, 0.428], ["Ga", 0.0, 0.8333, 0.428], ["Ga", 1.0, 0.3333, 0.428], ["N", 0.0, 0.5, 0.4145], ["N", 0.1667, 0.8333, 0.4145], ["N", 0.0, 0.0, 0.4145], ["N", 0.1667, 0.3333, 0.4145], ["N", 0.3333, 0.6667, 0.4145], ["N", 0.3333, 0.1667, 0.4145], ["N", 0.5, 0.5, 0.4145], ["N", 0.6667, 0.8333, 0.4145], ["N", 0.5, 0.0, 0.4145], ["N", 0.6667, 0.3333, 0.4145], ["N", 0.8333, 0.6667, 0.4145], ["N", 0.8333, 0.1667, 0.4145], ["Ga", 0.0, 0.5, 0.3732], ["Ga", 0.1667, 0.8333, 0.3732], ["Ga", 0.0, 0.0, 0.3732], ["Ga", 0.1667, 0.3333, 0.3732], ["Ga", 0.3333, 0.6667, 0.3732], ["Ga", 0.3333, 0.1667, 0.3732], ["Ga", 0.5, 0.5, 0.3732], ["Ga", 0.6667, 0.8333, 0.3732], ["Ga", 0.5, 0.0, 0.3732], ["Ga", 0.6667, 0.3333, 0.3732], ["Ga", 0.8333, 0.6667, 0.3732], ["Ga", 0.8333, 0.1667, 0.3732], ["N", 0.1667, 0.6667, 0.3596], ["N", 0.3333, 1.0, 0.3596], ["N", 0.1667, 0.1667, 0.3596], ["N", 0.3333, 0.5, 0.3596], ["N", 0.5, 0.8333, 0.3596], ["N", 0.5, 0.3333, 0.3596], ["N", 0.6667, 0.6667, 0.3596], ["N", 0.8333, 1.0, 0.3596], ["N", 0.6667, 0.1667, 0.3596], ["N", 0.8333, 0.5, 0.3596], ["N", 0.0, 0.8333, 0.3596], ["N", 1.0, 0.3333, 0.3596], ["H", 0.3333, 1.0, 0.3381], ["H", 0.1667, 0.1667, 0.3381], ["H", 0.3333, 0.5, 0.3381], ["H", 0.5, 0.8333, 0.3381], ["H", 0.6667, 0.6667, 0.3381], ["H", 0.6667, 0.1667, 0.3381], ["H", 0.8333, 0.5, 0.3381], ["H", 0.0, 0.8333, 0.3381], ["H", 1.0, 0.3333, 0.3381], ["Ga", 0.9954, 0.4993, 0.0021], ["Ga", 0.1723, 0.8327, 0.9991], ["Ga", 0.0029, 0.0074, 0.9998], ["Ga", 0.1697, 0.3376, 0.9997], ["Ga", 0.3295, 0.6609, 0.0007], ["Ga", 0.3353, 0.1688, 0.0016], ["Ga", 0.5094, 0.5018, 0.0007], ["Ga", 0.6659, 0.8378, 0.9995], ["Ga", 0.5014, 0.9963, 0.9996], ["Ga", 0.6663, 0.3275, 0.0001], ["Ga", 0.8329, 0.671, 0.0017], ["Ga", 0.8385, 0.1688, 0.9997], ["N", 0.1651, 0.6661, 0.0139], ["N", 0.3358, 0.0003, 0.0128], ["N", 0.1697, 0.171, 0.014], ["N", 0.3392, 0.4984, 0.0132], ["N", 0.4952, 0.8275, 0.0139], ["N", 0.5031, 0.3326, 0.0141], ["N", 0.6673, 0.6735, 0.0145], ["N", 0.8348, 0.0007, 0.0135], ["N", 0.6695, 0.1612, 0.0137], ["N", 0.8271, 0.5005, 0.0143], ["N", 0.0067, 0.8391, 0.0116], ["N", 0.0021, 0.3358, 0.0144], ["Ga", 0.1666, 0.6668, 0.055], ["Ga", 0.334, 0.9999, 0.0545], ["Ga", 0.167, 0.1677, 0.0549], ["Ga", 0.3341, 0.4994, 0.0547], ["Ga", 0.4996, 0.8324, 0.0547], ["Ga", 0.5009, 0.3335, 0.055], ["Ga", 0.6662, 0.668, 0.0551], ["Ga", 0.8332, 0.0, 0.0546], ["Ga", 0.6673, 0.1656, 0.0547], ["Ga", 0.8317, 0.4996, 0.0552], ["Ga", 0.0016, 0.8348, 0.0542], ["Ga", 0.0001, 0.3331, 0.0551], ["N", 0.0, 0.5, 0.0684], ["N", 0.1667, 0.8333, 0.0684], ["N", 0.0, 0.0, 0.0684], ["N", 0.1667, 0.3333, 0.0684], ["N", 0.3333, 0.6667, 0.0684], ["N", 0.3333, 0.1667, 0.0684], ["N", 0.5, 0.5, 0.0684], ["N", 0.6667, 0.8333, 0.0684], ["N", 0.5, 0.0, 0.0684], ["N", 0.6667, 0.3333, 0.0684], ["N", 0.8333, 0.6667, 0.0684], ["N", 0.8333, 0.1667, 0.0684], ["Ga", 0.0, 0.5, 0.1097], ["Ga", 0.1667, 0.8333, 0.1097], ["Ga", 0.0, 0.0, 0.1097], ["Ga", 0.1667, 0.3333, 0.1097], ["Ga", 0.3333, 0.6667, 0.1097], ["Ga", 0.3333, 0.1667, 0.1097], ["Ga", 0.5, 0.5, 0.1097], ["Ga", 0.6667, 0.8333, 0.1097], ["Ga", 0.5, 0.0, 0.1097], ["Ga", 0.6667, 0.3333, 0.1097], ["Ga", 0.8333, 0.6667, 0.1097], ["Ga", 0.8333, 0.1667, 0.1097], ["N", 0.1667, 0.6667, 0.1232], ["N", 0.3333, 1.0, 0.1232], ["N", 0.1667, 0.1667, 0.1232], ["N", 0.3333, 0.5, 0.1232], ["N", 0.5, 0.8333, 0.1232], ["N", 0.5, 0.3333, 0.1232], ["N", 0.6667, 0.6667, 0.1232], ["N", 0.8333, 1.0, 0.1232], ["N", 0.6667, 0.1667, 0.1232], ["N", 0.8333, 0.5, 0.1232], ["N", 0.0, 0.8333, 0.1232], ["N", 1.0, 0.3333, 0.1232], ["Ga", 0.1667, 0.6667, 0.1646], ["Ga", 0.3333, 1.0, 0.1646], ["Ga", 0.1667, 0.1667, 0.1646], ["Ga", 0.3333, 0.5, 0.1646], ["Ga", 0.5, 0.8333, 0.1646], ["Ga", 0.5, 0.3333, 0.1646], ["Ga", 0.6667, 0.6667, 0.1646], ["Ga", 0.8333, 1.0, 0.1646], ["Ga", 0.6667, 0.1667, 0.1646], ["Ga", 0.8333, 0.5, 0.1646], ["Ga", 0.0, 0.8333, 0.1646], ["Ga", 1.0, 0.3333, 0.1646], ["N", 0.0, 0.5, 0.1781], ["N", 0.1667, 0.8333, 0.1781], ["N", 0.0, 0.0, 0.1781], ["N", 0.1667, 0.3333, 0.1781], ["N", 0.3333, 0.6667, 0.1781], ["N", 0.3333, 0.1667, 0.1781], ["N", 0.5, 0.5, 0.1781], ["N", 0.6667, 0.8333, 0.1781], ["N", 0.5, 0.0, 0.1781], ["N", 0.6667, 0.3333, 0.1781], ["N", 0.8333, 0.6667, 0.1781], ["N", 0.8333, 0.1667, 0.1781], ["Ga", 0.0, 0.5, 0.2194], ["Ga", 0.1667, 0.8333, 0.2194], ["Ga", 0.0, 0.0, 0.2194], ["Ga", 0.1667, 0.3333, 0.2194], ["Ga", 0.3333, 0.6667, 0.2194], ["Ga", 0.3333, 0.1667, 0.2194], ["Ga", 0.5, 0.5, 0.2194], ["Ga", 0.6667, 0.8333, 0.2194], ["Ga", 0.5, 0.0, 0.2194], ["Ga", 0.6667, 0.3333, 0.2194], ["Ga", 0.8333, 0.6667, 0.2194], ["Ga", 0.8333, 0.1667, 0.2194], ["N", 0.1667, 0.6667, 0.2329], ["N", 0.3333, 1.0, 0.2329], ["N", 0.1667, 0.1667, 0.2329], ["N", 0.3333, 0.5, 0.2329], ["N", 0.5, 0.8333, 0.2329], ["N", 0.5, 0.3333, 0.2329], ["N", 0.6667, 0.6667, 0.2329], ["N", 0.8333, 1.0, 0.2329], ["N", 0.6667, 0.1667, 0.2329], ["N", 0.8333, 0.5, 0.2329], ["N", 0.0, 0.8333, 0.2329], ["N", 1.0, 0.3333, 0.2329], ["H", 0.3333, 1.0, 0.2545], ["H", 0.1667, 0.1667, 0.2545], ["H", 0.3333, 0.5, 0.2545], ["H", 0.5, 0.8333, 0.2545], ["H", 0.6667, 0.6667, 0.2545], ["H", 0.6667, 0.1667, 0.2545], ["H", 0.8333, 0.5, 0.2545], ["H", 0.0, 0.8333, 0.2545], ["H", 1.0, 0.3333, 0.2545], ["O", 0.0601, 0.2829, 0.7696], ["O", 0.4924, 0.1248, 0.744], ["P", 0.4394, 0.5583, 0.7529], ["P", 0.1789, 0.8335, 0.6644], ["O", 0.6625, 0.8794, 0.9615], ["O", 0.5489, 0.708, 0.7423], ["O", 0.2744, 0.229, 0.9153], ["O", 0.104, 0.5048, 0.9236], ["O", 0.1482, 0.3934, 0.6301], ["P", 0.1527, 0.835, 0.9316], ["O", 0.5762, 0.9375, 0.7296], ["O", 0.3936, 0.4068, 0.8285], ["O", 0.0074, 0.7154, 0.9268], ["O", 0.0462, 0.9755, 0.7304], ["O", 0.3369, 0.5799, 0.7735], ["Ti", 0.1297, 0.1715, 0.886], ["O", 0.1327, 0.2432, 0.815], ["O", 0.1435, 0.6808, 0.67], ["Ti", 0.9419, 0.8801, 0.8483], ["O", 0.878, 0.1835, 0.9608], ["Ti", 0.9386, 0.9281, 0.6985], ["N", 0.6657, 0.5302, 0.8176], ["P", 0.3488, 0.64, 0.8047], ["O", 0.3233, 0.4956, 0.9215], ["O", 0.6584, 0.6706, 0.9228], ["O", 0.2637, 0.516, 0.684], ["O", 0.7389, 0.5006, 0.7674], ["O", 0.3469, 0.6599, 0.6343], ["O", 0.0197, 0.8086, 0.8751], ["O", 0.5056, 0.2404, 0.6709], ["O", 0.8007, 0.1786, 0.7563], ["O", 0.6749, 0.1123, 0.6848], ["O", 0.2732, 0.2923, 0.6854], ["Ti", 0.8209, 0.7915, 0.6441], ["O", 0.8391, 0.5055, 0.6727], ["O", 0.9188, 0.7752, 0.7637], ["O", 0.522, 0.5132, 0.7717], ["Ti", 0.3715, 0.1355, 0.7739], ["Ti", 0.2009, 0.8589, 0.8086], ["O", 0.4847, 0.5122, 0.6826], ["P", 0.1817, 0.8955, 0.8742], ["O", 0.8119, 0.7035, 0.9643], ["Ti", 0.8559, 0.1735, 0.6681], ["O", 0.4794, 0.4888, 0.6321], ["O", 0.1756, 0.9887, 0.9325], ["O", 0.7148, 0.368, 0.6294], ["P", 0.8379, 0.5064, 0.6409], ["N", 0.6454, 0.779, 0.6327], ["P", 0.3385, 0.4425, 0.6974], ["O", 0.331, 0.9317, 0.6759], ["O", 0.4455, 0.1426, 0.92], ["O", 0.2801, 0.6062, 0.9635], ["P", 0.0101, 0.1888, 0.9486], ["O", 0.7425, 0.3257, 0.7191], ["O", 0.7421, 0.5033, 0.9309], ["P", 0.5684, 0.9121, 0.9418], ["P", 0.3188, 0.1428, 0.9324], ["P", 0.032, 0.9284, 0.762], ["N", 0.346, 0.4548, 0.7301], ["P", 0.1184, 0.1862, 0.7818], ["O", 0.5469, 0.7731, 0.6902], ["Ti", 0.9275, 0.5059, 0.9298], ["O", 0.812, 0.3367, 0.9132], ["O", 0.8112, 0.768, 0.6811], ["N", 0.1439, 0.3402, 0.9593], ["O", 0.5167, 0.0428, 0.6304], ["O", 0.4782, 0.9476, 0.962], ["P", 0.2467, 0.3704, 0.8321], ["Ti", 0.4107, 0.3217, 0.6568], ["Ti", 0.5063, 0.0782, 0.6657], ["N", 0.9975, 0.029, 0.7807], ["O", 0.3599, 0.0291, 0.804], ["Ti", 0.5917, 0.6194, 0.8368], ["O", 0.2341, 0.8489, 0.903], ["O", 0.9756, 0.3677, 0.6744], ["O", 0.063, 0.8966, 0.8221], ["O", 0.2228, 0.0494, 0.8763], ["O", 0.9549, 0.9492, 0.6292], ["Ti", 0.4914, 0.6453, 0.9072], ["O", 0.2358, 0.5057, 0.8225], ["N", 0.266, 0.2233, 0.7711], ["O", 0.4962, 0.687, 0.8141], ["O", 0.9885, 0.048, 0.8662], ["O", 0.7587, 0.7812, 0.8447], ["N", 0.4871, 0.7984, 0.9188], ["O", 0.0808, 0.8748, 0.6782], ["O", 0.5317, 0.2997, 0.7882], ["Ti", 0.907, 0.4516, 0.7059], ["O", 0.5608, 0.5043, 0.9631], ["Ti", 0.6463, 0.2137, 0.929], ["O", 0.1923, 0.3305, 0.8628], ["P", 0.6146, 0.8316, 0.7187], ["O", 0.9343, 0.0729, 0.6812], ["O", 0.1768, 0.9415, 0.769], ["Ti", 0.6464, 0.1391, 0.7312], ["O", 0.9442, 0.4269, 0.7747], ["O", 0.3187, 0.2004, 0.6301], ["O", 0.1844, 0.8547, 0.6321], ["O", 0.9769, 0.5108, 0.6294], ["O", 0.9779, 0.6004, 0.7291], ["P", 0.9456, 0.3136, 0.7571], ["P", 0.2116, 0.4898, 0.9415], ["O", 0.3408, 0.1858, 0.963], ["Ti", 0.9356, 0.6045, 0.7664], ["O", 0.5039, 0.6036, 0.8714], ["P", 0.6943, 0.5951, 0.9452], ["O", 0.2062, 0.8184, 0.9599], ["O", 0.8343, 0.1559, 0.6318], ["O", 0.944, 0.4876, 0.9653], ["O", 0.7707, 0.8892, 0.7212], ["O", 0.6459, 0.2638, 0.9637], ["O", 0.0227, 0.0691, 0.9623], ["O", 0.6607, 0.0554, 0.9264], ["N", 0.8327, 0.6384, 0.6287], ["O", 0.0664, 0.6906, 0.7925], ["P", 0.619, 0.4572, 0.7884], ["O", 0.9955, 0.3623, 0.7269], ["Ti", 0.4947, 0.6588, 0.6536], ["Ti", 0.1399, 0.5077, 0.6551], ["O", 0.2441, 0.8541, 0.8506], ["O", 0.012, 0.1793, 0.9164], ["O", 0.3125, 0.7508, 0.8052]]}, "definitions": "The barrier for holes is the channel's valence edge less the insulator's, and that for electrons is the insulator's conduction edge less the channel's. By our own rule, the glass's valence edge passes over one filled level for every 20 anions, which in oxides usually puts it 0.2 to 0.7 eV under the highest, and with nitrogen can put it further. Its conduction edge passes over up to as many empty levels that are spread over fewer than ten atoms.", "run_times": ["r²SCAN and HSE06 on the channel's crystal (4 atoms): 11 s on 16 vCPUs (Intel Xeon).", "melt, quench and vibrations of the glass with PET-MAD, 6 runs (107 atoms): 1,979 to 2,459 s each on 4 vCPUs (AMD EPYC).", "r²SCAN relaxation of the glass in the DFT code, 6 runs (107 atoms): 301 to 857 s each on 16 vCPUs (Intel Xeon).", "levels of the glass in the DFT code, once with HSE06 and twice with dielectric-dependent PBE0, 6 runs (107 atoms): 351 to 871 s each on 16 vCPUs (Intel Xeon).", "melt and quench of the insulator on the channel with PET-MAD, 10 runs (290 atoms): 789 to 1,749 s each on 16 vCPUs (AMD EPYC, Intel Xeon).", "r²SCAN relaxation of the stack in the DFT code, 10 runs (380 atoms): 482 to 1,601 s each on 16 vCPUs (Intel Xeon)."]}